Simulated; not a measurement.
{"step": "SiCl3OC(CH3)(CHC(CH3)(O))* → acac* + SiCl3*", "abbreviations": {"acac": "acetylacetonate, C5H7O2"}, "face": "NiSi(010)", "about": "Part of a network of reactions for the thermal atomic layer deposition of NiSi on itself. The slab was cut from the crystal at rev-vdW-DF2's lattice (a = 5.156, b = 3.364, c = 5.600 Å), and is 6.7 Å thick, with its lowest 40% of atoms held and Ni and Si outermost. In rev-vdW-DF2 its surface energy is 16% above that of the lowest face that was tried, (111), at chemical potentials midway between those of the film's equilibria with its two neighbouring solids. In rev-vdW-DF2's tests of this slab with Cl, CO and an adatom, a finer k-mesh than the energies' moved an energy of adsorption by up to 0.01 eV (0.9%), a wider cell (where the site was the same) by 0.05 eV (3.9%), and more held layers by 0.03 eV (2.3%), where the percentages are of those energies' mean size. Large adsorbates in the wide cell also shift the top atoms sideways, by up to 0.5 Å, which those tests don't cover. ", "method": "Plane-wave PAW DFT in our DFT code. rev-vdW-DF2 made the structures and vibrations, from starts that learned potentials proposed, and r²SCAN+rVV10, optB88-vdW and RPBE are single points on those structures. optB88-vdW is close kin to rev-vdW-DF2, so their agreement shows little, and RPBE has no dispersion, so it binds large fragments too weakly. A star marks what is adsorbed. Each fragment is alone in its cell on a clean face, where a film that grows is crowded and rough. Energies are electronic, with no zero-point energy unless they say so. The slab is Ni60Si60, with its lowest 48 atoms held, in a cell of 1.73 nm² by 25 Å, with a dipole correction. Its k-mesh is 2×2 shifted for structures and 3×3 shifted for energies, which are extrapolated from a Gaussian smearing of 0.2 eV. Each energy had a search for lower electronic states. rev-vdW-DF2's also tested for a magnet, and the other methods have spin only where it found one. Wavenumbers are with the slab held still, so by the reduced mass the stretch of a bond to one of its atoms is too low, by up to about half where that atom is much the lighter. Reactants and products are each at their lowest found, and apart, from runs that aren't among those timed here. For a metal complex that any cycle doses, a whole silane, H2, O2, O3 and N2O, that is only among the forms in which it lands from the gas. Free molecules and solids were relaxed in rev-vdW-DF2 too, in cells and meshes of their own, and each method has one cutoff for them and the slab. Atoms count as bonded within 1.22 times the sum of their covalent radii plus 0.1 Å, and hollows of different stacking aren't told apart.", "search": "The learned potential PET-MAD began 18 scans and 40 guesses with the bonds half made, and refined the lowest, which it also tried at 24 other places. Another learned potential climbed from 32 copies of the lowest tops. DFT tried 2 of the lowest paths, and a lower one may exist. Moves between sites and conformers are taken to be faster than the step. One calculator jumped between all these structures, which is the likely cause of any warning on its trajectory's energy.", "known_errors": ["Against 15 barriers of small molecules on Ru, Rh, Ir and NiAl, derived from measurements (three are those of functionals that match molecular beams, one of them RPBE), the mean absolute error was 0.41 eV (46% of the mean size) in rev-vdW-DF2, 0.50 (55%) in r²SCAN+rVV10, 0.35 (39%) in optB88-vdW and 0.16 (18%) in RPBE. On average rev-vdW-DF2 put the 7 from the gas 0.56 eV (77%) too low, the 5 splittings on the surface 0.29 eV (31%) too low and the 3 recombinations 0.28 eV (22%) too high. In rev-vdW-DF2, 29 differences between them of over 0.2 eV (0.87 on average) were 58% off, and 86% had the right sign. So rev-vdW-DF2 missed our pass mark (0.2 eV and 25%, with differences under 50% off and 85% right in sign). RPBE met it. Trends between faces are barely tested. No measured case had a halogen, a precursor or a large ligand, or was on Mo or a silicide.", "A random 162 steps were searched again on PET-MAD alone, about three times as hard and from another seed. In rev-vdW-DF2 its top was over 0.1 eV lower (about 14% of a typical barrier) in 24, and that much higher in 11. Only 10 of the lower ones were converged saddles that lead to the products, and those were at most 0.5 eV lower.", "As a test of the program alone, VASP made r²SCAN+rVV10 single points on the same structures for 1099 steps of smaller fragments without spin. Its barriers differed from our DFT code's by a mean 0.004 eV (0.6% of their mean size), and by at most 0.03."], "outcome": "On the lowest proposed path DFT couldn't converge this step's saddle, so the barrier is only an estimate, which may be too high or too low. The top is no stationary point: DFT relaxed it with its reacting coordinates held where PET-MAD's path was highest, and with springs on any other bond within the adsorbate that was about to part. ", "reaction_energy_eV": {"rev-vdW-DF2": -0.93, "r²SCAN+rVV10": -1.01, "optB88-vdW": -0.9, "signs": "agree"}, "in_rev-vdW-DF2": {"apart": {"SiCl3OC(CH3)(CHC(CH3)(O))*": "C to 1 Ni and 1 Si; O to 1 Si; C to 1 Si (×2); Cl to 1 Ni", "acac*": "C to 1 Ni and 1 Si; O to 1 Si (×2); C to 1 Ni; C to 1 Si", "SiCl3*": "Si to 1 Si; Cl to 1 Ni"}, "at_the_top": {"bonds_to_the_slab_Å": {"C5–Ni(s)": [2.22], "C5–Si(s)": [2.33], "O6–Si(s)": [1.71], "C7–Ni(s)": [2.16], "C9–Si(s)": [2.0], "O14–Si(s)": [1.81], "Si15–Si(s)": [2.69], "Cl17–Ni(s)": [2.59]}, "own_bonds_Å": {"C1–C5": 1.5, "C5–O6": 1.41, "C5–C7": 1.39, "C7–C9": 1.5, "C9–C10": 1.51, "C9–O14": 1.61, "O14–Si15": 1.74, "Si15–Cl16": 2.07, "Si15–Cl17": 2.15, "Si15–Cl18": 2.07}, "bader_charge_e": -1.98, "bader_charges_e": {"C1": 0.04, "C5": 0.38, "O6": -1.31, "C7": -0.1, "C9": -0.26, "C10": 0.02, "O14": -1.45, "Si15": 2.6, "Cl16": -0.73, "Cl17": -0.68, "Cl18": -0.72}, "work_function_eV": {"clean": 5.02, "with_it": 4.67}, "d_band_centre_of_the_bonded_atoms_when_clean_eV": -1.77, "largest_move_of_a_slab_atom_Å": 0.27}}, "notes": ["SiCl3OC(CH3)(CHC(CH3)(O))* is taken as it lands from the gas, with no full bond from its Si to the slab. A form with one may be much lower, and may be the one in which it lands on another face.", "Whatever has over nine atoms other than H is in a wider cell than the rest. Each energy is taken against its own cell's clean slab."], "run_times": ["a search for a fragment's poses with the learned potential PET-MAD (138 atoms): 2,148 s on 16 vCPUs (Intel Xeon).", "a search for a step's saddles with the learned potential PET-MAD (138 atoms): 2,895 s on 16 vCPUs (AMD EPYC).", "rev-vdW-DF2 search for a saddle and its ends in our DFT code, with the learned potential PET-MAD choosing the steps (138 atoms): 8,173 s on 16 vCPUs (Intel Xeon).", "rev-vdW-DF2 relaxation of a slab in our DFT code (120 atoms): 128 s on 16 vCPUs (Intel Xeon).", "rev-vdW-DF2 single point on a slab in our DFT code, with a search for lower electronic states, 3 runs (120 to 138 atoms): 95 to 881 s each on 16 vCPUs (Intel Xeon).", "r²SCAN+rVV10 single point on a slab in our DFT code, with a search for lower electronic states, 2 runs (120 to 138 atoms): 472 to 1,041 s each on 16 vCPUs (Intel Xeon).", "optB88-vdW single point on a slab in our DFT code, with a search for lower electronic states, 2 runs (120 to 138 atoms): 124 to 138 s each on 16 vCPUs (AMD EPYC).", "RPBE single point on a slab in our DFT code, with a search for lower electronic states, 2 runs (120 to 138 atoms): 73 to 119 s each on 16 vCPUs (AMD EPYC, Intel Xeon).", "searches for saddles and their ends with a learned potential, and not DFT (138 atoms): 37 s on one shared H100.", "rev-vdW-DF2 force constants of an adsorbate by finite differences in our DFT code, 3 runs (138 atoms): 1,666 to 3,266 s each on 16 vCPUs (Intel Xeon)."]}